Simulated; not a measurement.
{"formula": "CdSiAs2", "space_group": "I-42d", "property": "an insulator's onset of absorption, refractive index and limiting solar efficiency", "method": {"name": "an absorption spectrum, starting from the crystal as relaxed in r²SCAN", "program": "dft", "settings": {"gap": "G0W0", "wavelength": 589, "thickness": 500}, "run_in": "r²SCAN", "by_quantity": ["optical gap: r²SCAN with independent particles and G₀W₀'s gap, where absorption reaches 1 per μm", "band gap: G₀W₀ from r²SCAN", "birefringence: r²SCAN with independent particles and G₀W₀'s gap, at long wavelengths; in size", "electronic permittivity: r²SCAN with independent particles and G₀W₀'s gap; a mean over directions", "refractive index: r²SCAN with independent particles and G₀W₀'s gap, at long wavelengths; a mean over directions"], "in_general": "Direct transitions are summed as independent particles, usually on r²SCAN's bands, and all are moved by one shift, to the chosen method's least direct gap. Excitons, local fields, phonons and spin–orbit coupling are left out. Abbe numbers are typically a quarter too high, and absorption near the edge is often only half the measured. The DFT code gives the shifted dielectric function and the gap's transitions, from few k-points, since it interpolates by k·p theory. Our own scripts work out the absorption, indices, Kane energy and a film's limiting efficiency under NREL's ASTM G173 spectrum.", "caveats": ["A shift to G₀W₀'s gap, with no excitons to draw the absorption back down, tends to make the index and its dispersion too low, most where the gap is wide.", "Those differ slightly, which adds to the error of any difference between the runs, and can by itself fail a check."]}, "notes": ["A shift to G₀W₀'s gap, with no excitons to draw the absorption back down, tends to make the index and its dispersion too low, most where the gap is wide. Our tests of the index and the Abbe number were with HSE06's gap."], "structure": {"cell": {"a": 5.918, "c": 10.937}, "sites": [["Cd", "4a", 0, 0, 0], ["Si", "4b", 0, 0, 0.5], ["As", "8d", 0.2905, 0.25, 0.125]], "relaxed_in": "r²SCAN", "starting_structure": "a calculated one from the Materials Project"}, "values": {"photon_energy_at_which_absorption_reaches_1_per_μm_in_eV": 1.74, "height_of_the_onset_of_absorption_above_the_band_gap_in_eV": 0.25, "Kane_energy_of_the_transition_across_the_least_direct_gap_in_eV": 4.95, "spread_of_the_onset_of_absorption_between_polarisations_in_eV": 0.28, "absorption_coefficient_at_589_nm_in_per_μm": 3.26, "limiting_solar_efficiency_of_a_film_500_nm_thick_in_%": 25.4, "refractive_index_at_589_nm": 3.87, "refractive_index_at_589_nm_if_that_lies_below_the_direct_gap": null, "long-wave_refractive_index_by_independent_particles": 3.25, "electronic_permittivity_by_independent_particles": 10.55, "birefringence_at_589_nm": 0.015, "birefringence_at_589_nm_if_that_lies_below_the_direct_gap": null, "long-wave_birefringence_by_independent_particles": 0.021, "Abbe_number": null, "band_gap_by_G₀W₀_to_which_the_spectrum_is_moved_in_eV": 1.49}, "notes_on_the_results": {"notes": ["Optical spectrum by independent particles, in the DFT code with r²SCAN, without excitons, local fields, phonons or spin–orbit coupling. Every transition is moved up by 0.40 eV, which makes the least direct gap the same as in G₀W₀ from r²SCAN, 1.49 eV. That is also its band gap.", "The transition across r²SCAN's least direct gap, at Γ, is allowed: its Kane energy 2|p|²/m is 4.95 eV, as a mean over polarisations (0.00 across c and 15 along c).", "Averaged over polarisations, absorption reaches 1 per μm (10⁴ cm⁻¹) at 1.74 eV, which is 0.25 eV above the band gap of 1.49 eV, and 10 per μm at 2.53 eV. At 589 nm (2.10 eV) it is 3.3 per μm.", "Some polarisation reaches 1 per μm at 1.53 eV, and at 1.81 eV all of them do, a spread of 0.28 eV. By axis, it is first reached at 1.81 eV across c and 1.53 eV along c.", "Up to 8 eV, the mean ε₂ has peaks of 15 at 3.2 eV and 18 at 4.0 eV.", "With the ions held, the mean permittivity is 10.55 in the static limit, for a long-wave index of 3.25 and a birefringence of 0.021. At 589 nm the mean refractive index is 3.87 (3.88 across c and 3.86 along c), with a birefringence of 0.015. That photon's energy lies above the direct gap, so the index there is the real part of a complex one, and can change fast with the wavelength. The mean index rises by 0.8009 from 656 to 486 nm, for an Abbe number of 3.6, which doesn't count, since the crystal absorbs at or near those wavelengths.", "Sunlight (AM1.5G) offers 29.4 mA/cm² above the band gap of 1.49 eV, of which a film 500 nm thick on a mirror, with no reflection at its front, absorbs 23.3. With only the radiative loss of a perfect absorber with that gap, the film's efficiency would be 25.4%."]}, "run_times": {"this_calculation": ["G₀W₀@r²SCAN quasiparticle energies with their ground state, 2 runs (8 atoms, 489 bands, 100 eV screening cutoff): 22 s (4 k-points) and 23 s (32 k-points) on 4 vCPUs.", "G₀W₀@r²SCAN quasiparticle energies with their ground state (8 atoms, 4×4×4 k-mesh, 489 bands, 100 eV screening cutoff): 40 s on 16 vCPUs (Intel Xeon).", "G₀W₀@r²SCAN quasiparticle energies with their ground state, 3 runs (8 atoms, 4 k-points): from 31 s (522 bands, 105 eV screening cutoff) to 19 min (1,877 bands, 260 eV screening cutoff) on 4 vCPUs (AMD EPYC), summing to 21 min.", "r²SCAN single point with band energies (8 atoms, 75 k-points, bands at 10 k-points): 16 s on 4 vCPUs (Intel Xeon).", "r²SCAN single point with independent-particle optics, 2 runs (8 atoms, 5×5×5 k-mesh): 11 s (1 k-point for the optics, 13 empty bands) and 92 s (36 empty bands) on 4 vCPUs (AMD EPYC).", "Together these used 1.8 vCPU-hours."]}}